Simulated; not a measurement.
{"formula": "C8H24N6NiO4", "space_group": "P-1", "property": "Bader charges", "method": {"name": "r²SCAN+rVV10, with Bader's analysis of the density", "program": "our DFT code", "known_error": "In our tests on over 100 crystals, our DFT code's and VASP's mean charges of an element differed by 0.01 e in the median, and by about 0.3 e at most, in perchlorates, where our DFT code's match a calculation with all the electrons."}, "notes": ["Sites are numbered by element in the order of the structure's list, and are given only where an element's atoms differ by 0.05 e or more.", "A Bader charge is not an oxidation state: in a salt it's usually smaller, and in an alloy it also counts how the atoms share the space.", "Our own script averages the atoms' charges, and gives any maximum of the density on a bond between two like atoms of a non-metal or metalloid to those atoms.", "The remaining notes are on the crystal's structure and ground state.", "Without a U, the gap in r²SCAN+rVV10 of a compound with moments on an open d shell can be several times too narrow.", "r²SCAN+rVV10 can choose the wrong magnetic order, or give one to a crystal that really has none."], "caution": "The crystal's structure or ground state is in some doubt; see the notes after the results.", "values": {"mean_charges_e": {"N": -0.6, "H": 0.12, "Ni": 1.16, "C": 0.25, "O": -0.62}, "charges_of_unlike_sites_e": {"N1": -1.13, "N2": -1.11, "N3": 0.43, "H1": 0.02, "H2": 0.0, "H3": 0.43, "H4": 0.02, "H5": 0.07, "H6": 0.02, "H7": 0.42, "H8": 0.02, "H9": 0.02, "H10": 0.43, "H11": 0.02, "H12": 0.01, "C1": 0.34, "C2": 0.33, "C3": 0.35, "C4": -0.04}, "mean_basin_volumes_Å3": {"N": 10.0, "H": 5.7, "Ni": 9.3, "C": 8.1, "O": 15.9}}, "structure": {"cell": {"a": 6.325, "b": 6.824, "c": 8.952, "alpha": 70.84, "beta": 85.11, "gamma": 67.92}, "sites": [["N", "2i", 0.1125, 0.6673, 0.1401], ["N", "2i", 0.2139, 0.9534, 0.8055], ["N", "2i", 0.2547, 0.0385, 0.1098], ["H", "2i", 0.0292, 0.8448, 0.3801], ["H", "2i", 0.0253, 0.4863, 0.3654], ["H", "2i", 0.1353, 0.5521, 0.0855], ["H", "2i", 0.0858, 0.7541, 0.737], ["H", "2i", 0.198, 0.3585, 0.7827], ["H", "2i", 0.2433, 0.1759, 0.5805], ["H", "2i", 0.2665, 0.6405, 0.1863], ["H", "2i", 0.3262, 0.6077, 0.8686], ["H", "2i", 0.3344, 0.8557, 0.5136], ["H", "2i", 0.3707, 0.9439, 0.8361], ["H", "2i", 0.4491, 0.5655, 0.6118], ["H", "2i", 0.4309, 0.2581, 0.3497], ["Ni", "1a", 0, 0, 0], ["C", "2i", 0.0476, 0.3574, 0.7324], ["C", "2i", 0.1186, 0.1603, 0.6718], ["C", "2i", 0.2525, 0.752, 0.7633], ["C", "2i", 0.4093, 0.7286, 0.6261], ["O", "2i", 0.2788, 0.2217, 0.0756], ["O", "2i", 0.3894, 0.8773, 0.2136]], "relaxed_in": "r²SCAN+rVV10", "starting_structure": "a measured one from the Crystallography Open Database"}, "ground_state": {"method": "r²SCAN+rVV10", "program": "our DFT code", "energy_above_hull_meV_per_atom": 228, "magnetic_order": "ferromagnetic", "kind_of_order_is_decided_in_this_method": false}, "notes_on_the_results": {"notes": ["The remaining notes are on the crystal's structure and ground state.", "Its volume ends 7% smaller than in the measured structure from which it began. The calculation leaves out thermal and zero-point expansion.", "The magnetic order is undecided, since the lowest states are too close to rank with confidence.", "The gap depends on the order: in r²SCAN+rVV10 and on the same k-points, another state, with opposed spins and no net moment, has a gap that is 0.16 eV wider."]}, "run_times": {"this_property": ["Our DFT code, r²SCAN+rVV10 single point with Bader charges (43 atoms, 120 k-points, spin-polarised): 86 s on 16 vCPUs (Intel Xeon)."]}}